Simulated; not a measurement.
{"formula": "YAuGa", "space_group": "P-6m2", "property": "electric field gradients and quadrupole couplings", "method": {"name": "r²SCAN", "program": "dft", "known_error": "These runs use's own PAW data, which differ from the ground state's."}, "notes": ["The gradients are for atoms at rest. Vzz is the tensor's principal value of largest size. A coupling is the size of eQVzz/h, for the isotope's tabulated quadrupole moment Q (Stone, IAEA, INDC(NDS)-0833, 2021). A site's number counts its element's sites in the structure's order.", "Spin–orbit coupling is left out, which can move the gradients at and beside Au. In our tests it moved some heavy elements' by next to nothing, and Bi's in Bi₂Se₃ by over half."], "caution": "Some of these results are doubtful; see the notes after them.", "structure": {"cell": {"a": 4.497, "c": 7.106}, "sites": [["Y", "1a", 0, 0, 0], ["Y", "1b", 0, 0, 0.5], ["Au", "2h", "1/3", "2/3", 0.2399], ["Ga", "2i", "2/3", "1/3", 0.2817]], "relaxed_in": "r²SCAN", "starting_structure": "a calculated one from the Alexandria database"}, "values": {"sites": {"Y1": {"Vzz_1e21_V_per_m2": -2.42, "asymmetry": 0.0}, "Y2": {"Vzz_1e21_V_per_m2": 1.18, "asymmetry": 0.0}, "Au": {"Vzz_1e21_V_per_m2": 41.7, "asymmetry": 0.0, "Vzz_axis": "along c", "isotope": "197Au", "quadrupole_coupling_size_MHz": 552, "highest_NQR_line_MHz": 276}, "Ga": {"Vzz_1e21_V_per_m2": 8.17, "asymmetry": 0.0, "isotope": "69Ga", "quadrupole_coupling_size_MHz": 33.8, "highest_NQR_line_MHz": 16.9}}}, "ground_state": {"method": "r²SCAN", "program": "dft", "energy_above_hull_meV_per_atom": 15, "magnetic_order": "none"}, "notes_on_the_results": {"notes": ["By Löwdin's projections in the DFT code, Au's d orbitals hold 9.55 electrons, and dxy + dx²−y² − (dxz + dyz)/2 − dz² is −0.07, with z along the axis of Vzz. These counts move charge from anions to cations, so they compare only between sites with like neighbours, and to about 0.03 electron. A positive imbalance makes Vzz more positive, but uneven p orbitals, which aren't counted, often outweigh it.", "The gradient at Au is less sure than the known error says. Those of linear gold(I) were 11 to 38% too small, and those of square-planar gold(III) up to 1.9 mm/s off, most of all where the measured one is near zero.", "At Y1, Y2 and Ga, a coarser mesh of k-points may change the gradient by up to a quarter, or by 0.04 × 10²¹ V/m² where it is small.", "The remaining notes are on the crystal's structure and ground state.", "The crystal lies 15 meV per atom above another structure of this formula, one built by analogy with a form of CeAgGa, in space group Imm2."]}, "run_times": {"this_property": ["r²SCAN single point with electric field gradients (6 atoms, 3,888 k-points): 78 s on 4 vCPUs (Intel Xeon).", "r²SCAN single point with electric field gradients on a coarser k-mesh as a check (6 atoms, 1,764 k-points): 14 s on 4 vCPUs (Intel Xeon).", "r²SCAN single point (6 atoms, 847 k-points): 29 s on 4 vCPUs (Intel Xeon).", "Together these used 8.1 vCPU-minutes."]}}